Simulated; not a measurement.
{"series": "Guests in place of Al at the Σ5 (310)[001] symmetric tilt boundary of CoAl (CsCl type)", "what_changes": "the guest", "about": "These values are gathered from the members' own records, and the series may have further members that aren't given here. A pair of members is compared in the methods that have both. The methods disagree on it if two put it in opposite orders, each by more than any stated margin, and it's otherwise too close to tell if one is within that margin. Signs are counted likewise. A percentage is null where the mean size is within the margin. Agreement between methods doesn't show that they're right.", "quantities": [{"quantity": "segregation energy, in eV: the guest's lowest form at the boundary less its lowest in the bulk, so negative where it's bound", "methods_and_checks": ["A guest is kept to its named sort of site, in the bulk too, though it may prefer another. In our tests on 6 cases in conducting compounds, twice the area moved the lowest segregation energy by 0.03 eV on average (3% of the mean size, and at most 0.05 eV), and the change in the work of separation by 0.02 eV on average (2% of the mean size, and at most 0.03 eV). Harder searches on other potentials found a form over 0.05 eV lower, in the bulk or at the boundary, in 1 of 20 random cases, and on the faces in 1 of 20. The wider cells were of NiAl, RuAl and TiN, the searches were in those, ZrN and TaN, and neither had a silicide or an antisite. Too few measurements could be compared to pass or fail our segregation energies in conducting compounds. Against the only one, a loosely measured free energy in NiAl, r²SCAN bound the guest too strongly, by 438% of the measured size."], "members": [{"member": "Si in place of Al"}, {"member": "P in place of Al"}, {"member": "S in place of Al"}, {"member": "Cl in place of Al"}, {"member": "Ti in place of Al"}, {"member": "Mn in place of Al"}, {"member": "Co in place of Al"}, {"member": "Cu in place of Al"}, {"member": "Ru in place of Al"}]}, {"quantity": "change in the ideal work of separation, in eV for each guest, when the boundary is parted into two free faces, with the guest in its lowest form on or just under either face", "methods_and_checks": ["A guest is kept to its named sort of site, in the bulk too, though it may prefer another. In our tests on 6 cases in conducting compounds, twice the area moved the lowest segregation energy by 0.03 eV on average (3% of the mean size, and at most 0.05 eV), and the change in the work of separation by 0.02 eV on average (2% of the mean size, and at most 0.03 eV). Harder searches on other potentials found a form over 0.05 eV lower, in the bulk or at the boundary, in 1 of 20 random cases, and on the faces in 1 of 20. The wider cells were of NiAl, RuAl and TiN, the searches were in those, ZrN and TaN, and neither had a silicide or an antisite. Too few measurements could be compared to pass or fail our changes to cohesion in conducting compounds. r²SCAN had the right sign for 0 of 2 guests that mechanical tests find to strengthen NiAl's boundaries, or for 2 of 2 with the guest left where the cut finds it. No other compound was checked."], "members": [{"member": "Si in place of Al"}, {"member": "P in place of Al"}, {"member": "S in place of Al"}, {"member": "Cl in place of Al"}, {"member": "Ti in place of Al"}, {"member": "Mn in place of Al"}, {"member": "Co in place of Al"}, {"member": "Cu in place of Al"}, {"member": "Ru in place of Al"}]}]}